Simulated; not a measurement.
{"formula": "Mn2O3", "space_group": "Pbca", "property": "relaxed structure and ground state", "method": {"name": "SCAN", "program": "VASP 6.6.1", "in_general": "The crystal is relaxed with density functional theory in VASP, a plane-wave PAW code, using SCAN, a meta-GGA functional, with spin. DFT starts from a learned potential's guess (PET-MAD or PET-OMat) where that lies near the starting structure, and from the starting structure too where the guess goes far. A few collinear magnetic orders are tried wherever a moment survives, and the relaxation keeps the starting symmetry unless such an order lowers it. All this is at 0 K, for perfectly ordered crystals, without zero-point energy, spin–orbit coupling, a Hubbard U or long-range dispersion forces. VASP gives the energies, forces and stresses, and our own optimiser moves the atoms and the cell, with the stress corrected for the finite cutoff."}, "structure": {"cell": {"a": 9.399, "b": 9.425, "c": 9.34}, "sites": [["Mn", "4a", 0, 0, 0], ["Mn", "4b", 0, 0, 0.5], ["Mn", "8c", 0.0131, 0.2451, 0.2179], ["Mn", "8c", 0.2142, 0.0047, 0.7535], ["Mn", "8c", 0.2398, 0.7153, 0.0097], ["O", "8c", 0.0745, 0.6259, 0.1503], ["O", "8c", 0.0855, 0.1267, 0.8592], ["O", "8c", 0.1176, 0.6473, 0.4214], ["O", "8c", 0.1388, 0.1482, 0.5918], ["O", "8c", 0.1427, 0.5815, 0.88], ["O", "8c", 0.1567, 0.0877, 0.1398]], "relaxed_in": "SCAN", "starting_structure": "a measured one from the Crystallography Open Database", "before_relaxation": {"space_group": "Pbca", "cell": {"a": 9.405, "b": 9.423, "c": 9.416}, "sites": [["Mn", "4a", 0, 0, 0], ["Mn", "4b", 0, 0, 0.5], ["Mn", "8c", 0.0059, 0.2475, 0.2152], ["Mn", "8c", 0.2147, 0.0013, 0.753], ["Mn", "8c", 0.2456, 0.7149, 0.0046], ["O", "8c", 0.0805, 0.6276, 0.1492], ["O", "8c", 0.0851, 0.1299, 0.8557], ["O", "8c", 0.1241, 0.6469, 0.4196], ["O", "8c", 0.1343, 0.1471, 0.5869], ["O", "8c", 0.1443, 0.5824, 0.8745], ["O", "8c", 0.1503, 0.0847, 0.133]]}}, "values": {"volume_Å3_per_atom": 10.34, "density_g_per_cm3": 5.07, "formation_energy_eV_per_atom": -2.087, "band_gap_eV": 0.8, "least_direct_gap_eV": 0.83, "magnetic_order": "antiferromagnetic", "net_spin_moment_μB_per_formula_unit": 0.0, "largest_atomic_spin_moment_μB": 3.25}, "measured": ["Measured at an unlisted temperature: a = 9.405 Å, b = 9.423 Å and c = 9.416 Å (Geller, Acta Crystallographica B, 1971; COD 9007520). The relaxed volume is 0.8% smaller. In the measured cell, the relaxed fractional coordinates put every atom within 0.10 Å of its measured place."], "notes_on_the_results": {"notes": ["Relaxed Mn₂O₃: space group Pbca, 80 atoms in the primitive cell, 10.34 Å³ per atom, 5.07 g/cm³", "Neighbours: Mn1 and Mn2 have 6 O at 1.91 to 2.13 Å [MnO₆ octahedron, uneven bonds, angles 83 to 97°]. Mn3, Mn4 and Mn5 have 6 O at 1.83 to 2.38 Å. O1, O4 and O6 have 4 Mn at 1.83 to 2.20 Å. O2, O3 and O5 have 4 Mn (3 at 1.91 to 2.01 and 1 at 2.31 to 2.38 Å). The shortest Mn–Mn distance is 3.03 Å.", "Formation energy: −2.087 eV per atom, from antiferromagnetic δ-Mn (space group Im-3m, not its usual form) and O₂ molecules.", "Magnetism: antiferromagnetic, with no net moment. Spins are opposed in all of the Mn3–Mn4 pairs at 3.04 Å and in none of the Mn3–Mn5 pairs at 3.04 Å. The moments within atomic spheres, whose radii are about 0.4 of each atom's shortest bond and so grow with it, are Mn1 ±3.25, Mn2 ±3.22, Mn3 ±3.13, Mn4 ±3.10, Mn5 ±3.23, O1 ±0.04, O2 ±0.03, O3 ±0.06, O5 ±0.06, O6 ±0.08 μB. A doubled cell would be over our limit of 80 atoms, so spins that are one cell apart were parallel in every start.", "This is the lowest state found from 12 collinear starts. On the structure relaxed from parallel spins, rougher runs with fewer k-points give the states these energies in meV per Mn, by the share of pairs that are opposed: this order (none of Mn2–Mn5 at 3.05 Å, none of Mn1–Mn4 at 3.06 Å, all of Mn3–Mn4 at 3.07 Å, all of Mn2–Mn3 at 3.55 Å, all of Mn1–Mn3 at 3.59 Å and all of Mn1–Mn4 at 3.61 Å), −20; none of Mn2–Mn5 at 3.05 Å, half of Mn1–Mn4 at 3.06 Å, half of Mn3–Mn4 at 3.07 Å, all of Mn2–Mn3 at 3.55 Å, all of Mn1–Mn3 at 3.59 Å and half of Mn1–Mn4 at 3.61 Å, −17.5; half of Mn2–Mn5 at 3.05 Å, none of Mn1–Mn4 at 3.06 Å, none of Mn3–Mn4 at 3.07 Å, none of Mn2–Mn3 at 3.55 Å, none of Mn1–Mn3 at 3.59 Å and all of Mn1–Mn4 at 3.61 Å, −16.4; all of Mn2–Mn5 at 3.05 Å, none of Mn1–Mn4 at 3.06 Å, none of Mn3–Mn4 at 3.07 Å, none of Mn2–Mn3 at 3.55 Å, none of Mn1–Mn3 at 3.59 Å and all of Mn1–Mn4 at 3.61 Å, −13.6; parallel, 0. With each relaxed and with the full k-points, this state lies 29 meV per Mn below parallel spins. The list leaves out further states, from −13.8 up.", "Band gap (SCAN): 0.80 eV, indirect, from a point near k = (0.42, 0, 0.5) to Γ. The least direct gap is 0.83 eV, at Γ. Here k is in the reciprocal axes of the conventional cell."]}, "run_times": {"this_calculation": ["The learned potential PET-OMat, first guess at the structure, which DFT may not use (80 atoms): 12 s on 4 vCPUs (Intel Xeon).", "VASP, SCAN single point, 11 runs (80 atoms, spin-polarised, light settings): from 38 min (8 k-points) to 97 min (3×3×3 k-mesh) on 16 vCPUs, summing to 13 h.", "VASP, SCAN single point, 4 runs (80 atoms, spin-polarised): from 54 min (3×3×3 k-mesh, light settings) to 2.6 h (32 k-points) on 32 vCPUs (AMD EPYC), summing to 5.6 h.", "The learned potential PET-OMat, finite-difference Hessian to precondition DFT's relaxation, 8 runs (80 atoms): 19 to 35 s each on 4 vCPUs, summing to 3.6 min.", "VASP, SCAN relaxation, 8 runs (80 atoms, spin-polarised): from 4.6 h (3×3×3 k-mesh, 5 steps) to 9.8 h (3×3×3 k-mesh, 13 steps) on 32 vCPUs, summing to 59 h.", "VASP, SCAN single point with band energies (80 atoms, 36 k-points, bands at 83 k-points, spin-polarised): 5.9 h on 32 vCPUs (AMD EPYC).", "Together these used 2473 vCPU-hours."]}}